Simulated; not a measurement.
{"formula": "Cs2CdSnCl6", "space_group": "Fm-3m", "property": "Bader charges", "method": {"name": "r²SCAN+rVV10, with Bader's analysis of the density", "program": "our DFT code", "known_error": "In our tests on over 100 crystals, our DFT code's and VASP's mean charges of an element differed by 0.01 e in the median, and by about 0.3 e at most, in perchlorates, where our DFT code's match a calculation with all the electrons."}, "notes": ["A Bader charge is not an oxidation state: in a salt it's usually smaller, and in an alloy it also counts how the atoms share the space.", "Our own script averages the atoms' charges, and gives any maximum of the density on a bond between two like atoms of a non-metal or metalloid to those atoms.", "The values leave out spin–orbit coupling.", "The remaining notes are on the crystal's structure and ground state.", "The gap of a halide in r²SCAN+rVV10 is typically 25 to 35% too narrow, by our tests."], "values": {"mean_charges_e": {"Cs": 0.89, "Cd": 1.21, "Sn": 1.37, "Cl": -0.73}, "mean_basin_volumes_Å3": {"Cs": 39.5, "Cd": 15.5, "Sn": 20.4, "Cl": 32.5}}, "structure": {"cell": {"a": 10.741}, "sites": [["Cs", "8c", 0.25, 0.25, 0.25], ["Cd", "4a", 0, 0, 0], ["Sn", "4b", 0.5, 0.5, 0.5], ["Cl", "24e", 0.2427, 0, 0]], "relaxed_in": "r²SCAN+rVV10", "starting_structure": "a calculated one from the Alexandria database"}, "ground_state": {"method": "r²SCAN+rVV10", "program": "our DFT code", "energy_above_hull_meV_per_atom": 12, "magnetic_order": "none"}, "run_times": {"this_property": ["Our DFT code, r²SCAN+rVV10 single point with Bader charges (10 atoms, 5×5×5 k-mesh): 32 s on 4 vCPUs (Intel Xeon)."]}}